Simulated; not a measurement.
{"formula": "MgCd4S5", "space_group": "R3m", "property": "dielectric response", "method": {"name": "r²SCAN perturbation theory for the field, and r²SCAN+rVV10 finite displacements for the vibrations, at 0 K", "program": "dft", "known_error": "In our tests against measurements, in r²SCAN, electronic permittivities of main-group and closed-shell compounds were typically 4% too high (65 crystals), and static ones under 20 were 4% off (85, mostly measured at room temperature)."}, "notes": ["The indices and the reflectance, at normal incidence, hold well below the gap and above the vibrations, and the polarisability is by Clausius and Mossotti's relation. A single permittivity is a mean over directions, and the single index and the reflectance follow from the mean electronic permittivity. The principal indices are listed lowest first, and the birefringence is their spread.", "Tensors have x along a and y in the plane of a and b, and a Born tensor is that of the atom at its site's listed position, with a row for each direction of the field. An element's sites are numbered in the structure's order.", "The listed frequencies are harmonic, at Γ and transverse, with each degenerate set given once. Stability away from Γ wasn't calculated.", "The static permittivity is for a cell that keeps its shape, so it leaves out any part from a piezoelectric strain.", "The remaining notes are on the crystal's structure and ground state.", "The gap in r²SCAN+rVV10 is typically 20 to 30% too narrow, by our tests."], "values": {"static_permittivity": 8.25, "electronic_permittivity": 5.09, "ionic_permittivity": 3.17, "refractive_index": 2.26, "principal_refractive_indices": [2.249, 2.259, 2.259], "birefringence": 0.011, "reflectance_below_the_gap": 0.149, "electronic_polarisability_Å3_per_formula_unit": 33.8, "static_permittivity_tensor": [[8.3, 0, 0], [0, 8.3, 0], [0, 0, 8.17]], "electronic_permittivity_tensor": [[5.1, 0, 0], [0, 5.1, 0], [0, 0, 5.06]], "born_charges_e": [{"site": "Mg", "mean": 2.03, "tensor": [[1.9, 0, 0], [0, 1.9, 0], [0, 0, 2.29]]}, {"site": "Cd1", "mean": 2.11, "tensor": [[2.16, 0, 0], [0, 2.16, 0], [0, 0, 2.02]]}, {"site": "Cd2", "mean": 2.11, "tensor": [[2.16, 0, 0], [0, 2.16, 0], [0, 0, 2.03]]}, {"site": "Cd3", "mean": 2.15, "tensor": [[2.15, 0, 0], [0, 2.15, 0], [0, 0, 2.16]]}, {"site": "Cd4", "mean": 2.11, "tensor": [[2.16, 0, 0], [0, 2.16, 0], [0, 0, 2.02]]}, {"site": "S1", "mean": -2.1, "tensor": [[-2.15, 0, 0], [0, -2.15, 0], [0, 0, -2.01]]}, {"site": "S2", "mean": -2.03, "tensor": [[-1.92, 0, 0], [0, -1.92, 0], [0, 0, -2.24]]}, {"site": "S3", "mean": -2.1, "tensor": [[-2.14, 0, 0], [0, -2.14, 0], [0, 0, -2.02]]}, {"site": "S4", "mean": -2.11, "tensor": [[-2.14, 0, 0], [0, -2.14, 0], [0, 0, -2.04]]}, {"site": "S5", "mean": -2.17, "tensor": [[-2.16, 0, 0], [0, -2.16, 0], [0, 0, -2.2]]}], "infrared_active_frequencies_cm-1": [29, 30, 38, 61, 82, 95, 132, 184, 239, 244, 250, 254, 255, 297, 303, 303, 321, 376], "permittivity_that_each_adds": [0.0, 0.0, 0.0, 0.04, 0.0, 0.0, 0.0, 0.14, 1.69, 0.01, 0.05, 0.79, 0.0, 0.0, 0.0, 0.0, 0.33, 0.11], "other_optical_frequencies_cm-1": [], "highest_polar_longitudinal_frequency_cm-1": 394}, "structure": {"cell": {"a": 4.108, "c": 50.327}, "sites": [["Mg", "3a", 0, 0, 0], ["Cd", "3a", 0, 0, 0.2], ["Cd", "3a", 0, 0, 0.398], ["Cd", "3a", 0, 0, 0.6008], ["Cd", "3a", 0, 0, 0.7991], ["S", "3a", 0, 0, 0.1497], ["S", "3a", 0, 0, 0.3476], ["S", "3a", 0, 0, 0.5506], ["S", "3a", 0, 0, 0.7488], ["S", "3a", 0, 0, 0.9516]], "relaxed_in": "r²SCAN+rVV10", "starting_structure": "a calculated one from the Alexandria database"}, "ground_state": {"method": "r²SCAN+rVV10", "program": "dft", "energy_above_hull_meV_per_atom": 16, "magnetic_order": "none"}, "notes_on_the_results": {"notes": ["Of the 3.17 that the ions add to the mean permittivity, 1.69 comes from the vibration at 239 cm⁻¹ (kinetic energy 79% S and 21% Cd), 0.79 from that at 254 cm⁻¹ (76% S and 16% Cd) and 0.33 from that at 321 cm⁻¹ (56% Mg and 44% S). The lowest vibration that adds 0.1 or more is at 184 cm⁻¹ (42% S, 30% Cd and 27% Mg), and adds 0.14. The polar vibrations' mean frequency, weighted by what each adds and taken over inverse squares, is 248 cm⁻¹. That leaves out those under 184 cm⁻¹, which together add only 0.05.", "The lowest optical vibration's kinetic energy is 80% Cd and 20% S, and the highest one's 55% Mg and 44% S."]}, "run_times": {"this_property": ["r²SCAN+rVV10 finite-difference Γ-point phonons with their ground state (10 atoms, 100 k-points): 7.1 min on 16 vCPUs (AMD EPYC).", "r²SCAN DFPT permittivity and Born charges with their ground state (10 atoms, 100 k-points, 240-point k-mesh for the field's response in a reduced basis): 2.9 min on 16 vCPUs (AMD EPYC).", "Together these used 2.7 vCPU-hours."]}}